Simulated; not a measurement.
{"formula": "Tl2Pu2TiS6", "space_group": "C2/m", "property": "magnetic ordering temperature, exchange couplings and magnons", "method": {"name": "r²SCAN+rVV10 fit to collinear orders' energies, with a classical Monte Carlo", "program": "The DFT code and UppASD 6.0.2", "known_error": "Our tests had too few crystals with such spins to give its error."}, "notes": ["These values belong to the calculated collinear order, which may well not be the real one, and another order would have others.", "The couplings are from the energies of collinear orders, with the relaxed crystal held. 16 runs were made, in cells of up to 22 atoms. The k-meshes have 30 to 63 points.", "The Curie–Weiss temperature is much rougher than an ordering temperature, and can have the wrong sign where couplings compete.", "With the same couplings, quantum spins S would have mean-field and Curie–Weiss temperatures (S + 1)/S times as large as these classical ones.", "The remaining notes are on the crystal's structure and ground state.", "A partly filled 5f shell has several states in r²SCAN, and a calculation can end in one that is up to 0.1 eV per atom above the lowest, with another gap and another ranking of the magnetic orders.", "r²SCAN puts the filled 5f levels of plutonium too high and the empty ones too low, so the real gap may be much wider than r²SCAN's.", "The ground state's two gaps alone don't show whether spin–orbit coupling has inverted the bands.", "r²SCAN+rVV10 can choose the wrong magnetic order, or give one to a crystal that really has none."], "caution": "Some of these results are doubtful; see the notes after them.", "structure": {"cell": {"a": 6.824, "b": 11.583, "c": 7.678, "beta": 107.53}, "sites": [["Tl", "4g", 0, 0.1719, 0], ["Pu", "4h", 0, 0.3331, 0.5], ["Ti", "2c", 0, 0, 0.5], ["S", "4i", 0.231, 0, 0.3045], ["S", "8j", 0.219, 0.1505, 0.6937]], "relaxed_in": "r²SCAN+rVV10", "starting_structure": "a calculated one from the Alexandria database"}, "values": {"curie_temperature_K": null}, "ground_state": {"method": "r²SCAN+rVV10", "program": "dft", "energy_above_hull_meV_per_atom": 53, "magnetic_order": "ferromagnetic", "kind_of_order_is_decided_in_this_method": false}, "notes_on_the_results": {"notes": ["The fit is too poor for any of the figures below to be given as a value. Such a misfit comes from couplings of more than two spins, from orbitals that are filled differently in different orders, or from longer couplings than could be fitted.", "They are fitted to E = −Σ J e·e over pairs of unit vectors, so a positive J favours parallel spins. There are 7 couplings, out to 7.7 Å, which take in those of longer bonds. Of the couplings, 6 are too small to tell from none, and taken as none. The fit misses the energies by 12 meV per spin, where those energies span 63 meV per spin. The spins are Pu 5.0 μB, by the orders' net moments. Spin–orbit coupling is left out, and the functional describes the f moments of Pu badly, so what follows may be far from the truth.", "The chief couplings in meV, each with the first atom's number of such neighbours: Pu–Pu +11.7 (2 at 3.92 Å).", "All of one atom's couplings add up to: Pu +23.3 meV.", "In the model this order is stable against every small turn, so no spiral, canting or other order lies lower.", "In a classical Monte Carlo (UppASD) it orders at 2.5 K, against 90 K in mean field. Its couplings of over a twentieth of the strongest join the spins only into chains. The Monte Carlo's figure then rests on what little holds the order together, and on the shape of the sample that was simulated, so it isn't given as a value. Whether and where the real crystal orders would also depend on quantum fluctuations and on the anisotropy, which is left out. The Curie–Weiss temperature is +90 K for these classical spins.", "Magnons, by UppASD's linear spin-wave theory without anisotropy: their band is 19 meV wide, and some spins twist almost freely, at least in one direction, so no stiffness is given for the long waves.", "The remaining notes are on the crystal's structure and ground state.", "The ground state's moments on plutonium are the spins alone, without the orbital moments that spin–orbit coupling brings. The real moments on plutonium, and their order, may be quite different, or they may vanish.", "The magnetic order is undecided, since the lowest states are too close to rank with confidence."]}, "run_times": {"this_property": ["r²SCAN+rVV10 single point, 16 runs (spin-polarised): from 33 s (11 atoms, 63 k-points) to 15 min (22 atoms, 45 k-points) on 16 vCPUs (Intel Xeon), summing to 74 min.", "UppASD, classical Heisenberg Monte Carlo temperature scan with the model's ground state and spin waves (2 spins and 2 couplings per cell, supercells of some thousands of spins): 23 s on 16 vCPUs (Intel Xeon).", "Together these used 20 vCPU-hours."]}}